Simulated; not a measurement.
{"formula": "Ca2[B3O3(OH)6](OH)·3H2O", "space_group": "P-1", "property": "Bader charges", "method": {"name": "r²SCAN, with Bader's analysis of the density", "program": "our DFT code", "known_error": "In our tests on over 100 crystals, our DFT code's and VASP's mean charges of an element differed by 0.01 e in the median, and by about 0.3 e at most, in perchlorates, where our DFT code's match a calculation with all the electrons."}, "notes": ["Sites are numbered by element in the order of the structure's list, and are given only where an element's atoms differ by 0.05 e or more.", "A Bader charge is not an oxidation state: in a salt it's usually smaller, and in an alloy it also counts how the atoms share the space.", "Our own script averages the atoms' charges, and gives any maximum of the density on a bond between two like atoms of a non-metal or metalloid to those atoms.", "The remaining notes are on the crystal's structure and ground state.", "The gap in r²SCAN is typically 20 to 30% too narrow, by our tests."], "values": {"mean_charges_e": {"Ca": 1.66, "H": 0.62, "B": 2.43, "O": -1.44}, "charges_of_unlike_sites_e": {"H1": 0.62, "H2": 0.65, "H3": 0.64, "H4": 0.61, "H5": 0.65, "H6": 0.6, "H7": 0.62, "H8": 0.63, "H9": 0.61, "H10": 0.63, "H11": 0.61, "H12": 0.56, "H13": 0.62, "O1": -1.44, "O2": -1.28, "O3": -1.47, "O4": -1.63, "O5": -1.45, "O6": -1.29, "O7": -1.6, "O8": -1.6, "O9": -1.43, "O10": -1.45, "O11": -1.28, "O12": -1.43, "O13": -1.32}, "mean_basin_volumes_Å3": {"Ca": 11.7, "H": 1.8, "B": 1.2, "O": 15.1}}, "structure": {"cell": {"a": 7.268, "b": 7.929, "c": 9.824, "alpha": 107.53, "beta": 110.82, "gamma": 94.74}, "sites": [["Ca", "2i", 0.0819, 0.3852, 0.328], ["Ca", "2i", 0.2418, 0.4187, 0.9652], ["H", "2i", 0.0055, 0.2464, 0.5981], ["H", "2i", 0.0764, 0.0432, 0.3771], ["H", "2i", 0.1277, 0.1302, 0.0834], ["H", "2i", 0.1504, 0.9344, 0.6488], ["H", "2i", 0.3072, 0.4933, 0.6897], ["H", "2i", 0.3379, 0.6475, 0.6272], ["H", "2i", 0.3588, 0.75, 0.9431], ["H", "2i", 0.3344, 0.0621, 0.9993], ["H", "2i", 0.3735, 0.9946, 0.572], ["H", "2i", 0.3946, 0.0705, 0.8586], ["H", "2i", 0.4134, 0.5945, 0.2983], ["H", "2i", 0.4366, 0.2966, 0.7764], ["H", "2i", 0.4679, 0.2724, 0.4607], ["B", "2i", 0.135, 0.7835, 0.0281], ["B", "2i", 0.1903, 0.7369, 0.2876], ["B", "2i", 0.3561, 0.029, 0.2876], ["O", "2i", 0.0017, 0.68, 0.3056], ["O", "2i", 0.0117, 0.869, 0.6059], ["O", "2i", 0.0812, 0.2405, 0.0706], ["O", "2i", 0.1427, 0.6694, 0.1214], ["O", "2i", 0.2168, 0.6988, 0.9102], ["O", "2i", 0.2342, 0.548, 0.609], ["O", "2i", 0.2408, 0.9692, 0.1186], ["O", "2i", 0.2581, 0.932, 0.3593], ["O", "2i", 0.3325, 0.6317, 0.3595], ["O", "2i", 0.3646, 0.2239, 0.3536], ["O", "2i", 0.3778, 0.1422, 0.9522], ["O", "2i", 0.4361, 0.0077, 0.6821], ["O", "2i", 0.4476, 0.4259, 0.8205]], "relaxed_in": "r²SCAN", "starting_structure": "a measured one from the Crystallography Open Database"}, "ground_state": {"method": "r²SCAN", "program": "our DFT code", "energy_above_hull_meV_per_atom": 2, "magnetic_order": "none"}, "run_times": {"this_property": ["Our DFT code, r²SCAN single point with Bader charges (62 atoms, 84 k-points): 42 s on 16 vCPUs (AMD EPYC)."]}}